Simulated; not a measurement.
{"formula": "RbKTeF6", "space_group": "P3", "property": "relaxed structure and formation energy", "method": {"name": "r²SCAN", "program": "dft", "known_error": "On oxides and halides in our tests, it missed measured formation enthalpies by 0.07 eV per atom and volumes by 1% on average. Its competing phases and elements may have used any of our builds. Put on one zero, their energies agreed within 0.13 meV per atom in nine of ten, but about one magnetic run in fifty ended in another state."}, "notes": ["A learned potential took the relaxation's first steps, and DFT finished it. No distortion of lower symmetry was looked for, except any that an order of spins or orbitals brings, so the crystal may be unstable against one.", "The values with spin–orbit coupling rest on a further run, with no atom moved. All the others leave it out.", "The hull is built from a list of measured and predicted phases of these elements, in the same method. Most of those were relaxed by a learned potential and then loosely by DFT, which in a few left the potential's cell as it was.", "A label such as F1 counts that element's sites, in the structure's order.", "The formation energy is relative to bcc Rb, bcc K, trigonal Te and F₂ molecules.", "Our list of phases has no other structure of this formula, so none was compared.", "The gap of a halide in r²SCAN is typically 25 to 35% too narrow, by our tests.", "With spin–orbit coupling a gap in r²SCAN is usually too narrow, so it needn't be nearer the real one than the gap without."], "values": {"formation_energy_eV_per_atom": -2.644, "energy_above_hull_meV_per_atom": 11, "cohesive_energy_eV_per_atom": 3.66, "band_gap_eV": 5.32, "gap_is_direct": false, "least_direct_gap_eV": 5.39, "density_g_per_cm3": 4.02, "volume_Å3_per_atom": 16.8, "magnetic_order": "none", "formation_energy_with_spin_orbit_eV_per_atom": -2.635, "band_gap_with_spin_orbit_eV": 5.1, "least_direct_gap_with_spin_orbit_eV": 5.2, "dimensions_of_bonding": 3, "is_polar": true, "nearest_neighbours_Å": {"Te–F": 1.98, "K–F": 2.74, "Rb–F": 2.75}, "neighbours": {"Rb": "9 F (3 at 2.75, 3 at 2.96 and 3 at 3.28 Å) [3 more F at 3.80 Å]", "K": "9 F (3 at 2.74, 3 at 2.76 and 3 at 2.89 Å)", "Te": "6 F (3 at 1.98 and 3 at 2.16 Å)", "F1": "1 Te at 2.16 Å, 2 K at 2.74 and 2.76 Å and 1 Rb at 2.75 Å", "F2": "1 Te at 1.98 Å, 1 K at 2.89 Å and 2 Rb at 2.96 and 3.28 Å"}, "lowest_mixture_of_other_formulas": [{"formula": "RbTeF5", "space_group": "Pnma", "share_of_atoms": 0.778, "formation_energy_eV_per_atom": -2.576, "structure_is_from": "the Materials Project"}, {"formula": "KF", "space_group": "Fm-3m", "share_of_atoms": 0.222, "formation_energy_eV_per_atom": -2.929, "structure_is_from": "the Materials Project"}], "energy_above_that_mixture_meV_per_atom": 11}, "structure": {"cell": {"a": 6.452, "c": 4.193}, "sites": [["Rb", "1a", 0, 0, 0], ["K", "1b", "1/3", "2/3", 0.3751], ["Te", "1c", "2/3", "1/3", 0.7498], ["F", "3d", 0.0297, 0.4316, 0.8722], ["F", "3d", 0.4068, 0.2617, 0.4434]], "relaxed_in": "r²SCAN", "before_relaxation": {"source": "a calculated one from the Alexandria database", "space_group": "P3", "cell": {"a": 6.514, "c": 4.413}, "sites": [["Rb", "1a", 0, 0, 0], ["K", "1b", "1/3", "2/3", 0.3749], ["Te", "1c", "2/3", "1/3", 0.726], ["F", "3d", 0.0221, 0.4305, 0.8697], ["F", "3d", 0.4008, 0.2598, 0.4341]]}}, "notes_on_the_results": {"notes": ["No moments survive from a start with parallel spins.", "The band gap is indirect, from a point near k = (0.67, −0.33, 0.46) to M. The least direct gap lies at a point near k = (0.67, −0.33, 0.49). Here k is in the reciprocal axes of the conventional cell."]}, "run_times": {"relaxation_and_ground_state": ["The learned potential PET-MAD, first guess at the structure, which DFT may not use (9 atoms): 11 s on 4 vCPUs (AMD EPYC).", "r²SCAN single point, 3 runs (9 atoms): from 7 s (36 k-points) to 19 s (252 k-points) on 4 vCPUs (Intel Xeon), summing to 44 s.", "r²SCAN relaxation (9 atoms, 72 k-points, 7 steps): 17 s on 4 vCPUs (Intel Xeon).", "r²SCAN single point with band energies, 2 runs (9 atoms, 72 k-points): 7 s (bands at 23 k-points) and 20 s (bands at 75 k-points) on 4 vCPUs (Intel Xeon).", "r²SCAN+SOC single point with band energies (9 atoms, 36 k-points, bands at 11 k-points): 22 s on 4 vCPUs (Intel Xeon).", "r²SCAN+SOC single point with band energies (9 atoms, 36 k-points, with a search for the band edges over many further k-points): 12 s on 16 vCPUs (Intel Xeon).", "Together these used 11 vCPU-minutes."]}}